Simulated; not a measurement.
{"formula": "YMnTeO6", "space_group": "C2/c", "property": "electric field gradients and quadrupole couplings", "method": {"name": "r²SCAN+U (U = 1.7 eV on Mn)", "program": "dft", "known_error": "In our tests on 74 crystals, none a known magnet or with a U, 83 quadrupole couplings lay typically 10% from the measured ones, but small ones can be far off, and in four salts with nearly degenerate d orbitals Fe's Mössbauer splittings were mostly 1.6 to 3 times too large."}, "notes": ["The gradients are for atoms at rest. Vzz is the tensor's principal value of largest size. A coupling is the size of eQVzz/h, for the isotope's tabulated quadrupole moment Q (Stone, IAEA, INDC(NDS)-0833, 2021). A site's number counts its element's sites in the structure's order.", "Spin–orbit coupling is left out, which can move the gradients at and beside Te. In our tests it moved some heavy elements' by next to nothing, and Bi's in Bi₂Se₃ by over half.", "The gradients are those of the magnetic state, whose order, uneven filling of the orbitals or slight distortion can give a site a gradient or an asymmetry that the structure's symmetry forbids. Where it makes a site's atoms differ, the largest is given. An NQR line leaves out the hyperfine field of that order, which would split it.", "The remaining notes are on the crystal's structure and ground state.", "In our tests on oxides, the gap in r²SCAN with a U missed measured ones by 0.5 eV on average, and was about as often too wide as too narrow.", "r²SCAN+U can choose the wrong magnetic order, or give one to a crystal that really has none.", "With a U, an order of the d orbitals can distort a crystal far more than it really does."], "caution": "Some of these results are doubtful; see the notes after them.", "structure": {"cell": {"a": 5.283, "b": 8.736, "c": 9.715, "beta": 91.46}, "sites": [["Y", "4a", 0, 0, 0], ["Mn", "4e", 0, 0.3294, 0.25], ["Te", "4e", 0, 0.6665, 0.25], ["O", "8f", 0.1361, 0.4978, 0.3592], ["O", "8f", 0.1565, 0.1881, 0.8679], ["O", "8f", 0.1889, 0.1737, 0.3541]], "relaxed_in": "r²SCAN+U (U = 1.7 eV on Mn)", "starting_structure": "a calculated one from the Open Quantum Materials Database"}, "values": {"sites": {"Y": {"Vzz_1e21_V_per_m2": -6.09, "asymmetry": 0.26}, "Mn": {"Vzz_1e21_V_per_m2": -5.41, "asymmetry": 0.39, "Vzz_axis": "at 90° to its shortest bond (to O)", "isotope": "55Mn", "quadrupole_coupling_size_MHz": 43.1, "highest_NQR_line_MHz": 12.6}, "Te": {"Vzz_1e21_V_per_m2": 6.58, "asymmetry": 0.1}, "O1": {"Vzz_1e21_V_per_m2": 8.86, "asymmetry": 0.99, "isotope": "17O", "quadrupole_coupling_size_MHz": 5.48, "highest_NQR_line_MHz": 1.45}, "O2": {"Vzz_1e21_V_per_m2": 10.9, "asymmetry": 0.34, "isotope": "17O", "quadrupole_coupling_size_MHz": 6.75, "highest_NQR_line_MHz": 1.98}, "O3": {"Vzz_1e21_V_per_m2": 9.38, "asymmetry": 0.97, "isotope": "17O", "quadrupole_coupling_size_MHz": 5.81, "highest_NQR_line_MHz": 1.54}}}, "ground_state": {"method": "r²SCAN+U", "program": "dft", "energy_above_hull_meV_per_atom": 0, "magnetic_order": "antiferromagnetic"}, "notes_on_the_results": {"notes": ["By Löwdin's projections, Mn's d orbitals hold 5.01 electrons, and dxy + dx²−y² − (dxz + dyz)/2 − dz² is −0.44, with z along the axis of Vzz. These counts move charge from anions to cations, so they compare only between sites with like neighbours, and to about 0.03 electron. A positive imbalance makes Vzz more positive, but uneven p orbitals, which aren't counted, often outweigh it.", "Where the asymmetry is near 1, Vzz's sign and axis say little.", "The remaining notes are on the crystal's structure and ground state.", "The crystal's relaxation began in space group P-31c with 18 atoms in the primitive cell, and didn't keep that symmetry.", "The electrons with a U may settle in several states, and this is the lowest that a search found in this cell."]}, "run_times": {"this_property": ["r²SCAN+U single point with electric field gradients (36 atoms, 90 k-points, spin-polarised): 40 s on 16 vCPUs (AMD EPYC).", "r²SCAN+U single point (36 atoms, 90 k-points, spin-polarised): 44 s on 16 vCPUs (AMD EPYC).", "Together these used 22 vCPU-minutes."]}}